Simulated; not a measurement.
{"reaction": "SbH2(SiH3) → SbH + SiH4", "what": "Reductive elimination of H–SiH3 from dihydrido(silyl)antimony, in the gas", "ligands": {"SiH3": "silyl"}, "about": "Each species is calculated as one uncharged molecule in vacuum, in its lowest form found, whatever its form in a real solid, liquid or vapour. Molecules are chosen to fill series, and some have never been made.", "series": ["Reductive elimination of H–SiH3 from MH2(SiH3), in the gas", "Reductive elimination of H–X from SbH2X, in the gas"], "method": {"program": "The DFT code, in Gaussian basis sets, with all electrons and scalar relativity (X2C).", "structures": "Shapes, conformers and spins were searched with the learned potential OrbMol-v2. The lowest few of each spin were then relaxed in PBE0-D3(BJ), which also gave the harmonic vibrations. That used x2c-TZVPPall on C and H, and the energies' basis on other atoms.", "energies": "Single points on those structures, each with a search for lower electronic states, in x2c-TZVPPall (quadruple zeta from K on) with added diffuse functions, and with no counterpoise correction. Open shells are unrestricted, and so is a singlet where that lowers it. Each species has the spin that is lowest in ωB97M-V, which is the main method. ωB97M(2) is a double hybrid.", "CCSD(T)": "On restricted Hartree–Fock orbitals, in x2c-TZVPPall, plus MP2's change on going to x2c-QZVPPall with added diffuse functions. Hf to Hg instead have cc-pwCVTZ-PP and cc-pwCVQZ-PP, with core potentials. The valence is correlated, with any shells just under it, and the rest is frozen. It isn't extrapolated to a complete basis.", "thermal_terms": "An ideal gas at 1 bar, of rigid rotors with PBE0-D3(BJ)'s unscaled harmonic vibrations. The entropy of modes under about 100 cm⁻¹ is damped by Grimme's formula. Only one conformer counts, so entropies and free energies of floppy molecules are rough. All the methods share these terms, and the spin–orbit shift.", "charges_and_bond_orders": "Intrinsic charges and spin populations come from the DFT code's own form of intrinsic atomic orbitals, and bond orders are Wiberg–Mayer indices in similar orbitals.", "spin_orbit_coupling": "Its shift is that of self-consistent two-component PBE0, in a triple-zeta basis with spin–orbit core potentials on heavy atoms. A light degenerate radical has its first-order lowering instead, and a free F, Cl or Br atom has its hydride's shift plus that lowering (an atom's from the DFT code's built-in PBE atom)."}, "check_against_measurements": "This reaction counts as unchecked, as the check had too few cases like it. On 16 measured enthalpies of reductive elimination (of H2, CH4, SiH4 or a halogen, mostly from groups 13 and 14), ωB97M-V is off by a mean of 11 kJ/mol (3.7%), and passes the marks that were set beforehand.", "check_of_the_search": "Of 139 random reactions that were searched again, with 2.5 times the effort and other random starts, 0 of 263 species and 2 of 32 saddles came out over 4 kJ/mol lower. The largest fall in a barrier was 41 kJ/mol (13%). The reaction enthalpies moved by a mean of 0.1 kJ/mol (0.04%). That leaves out 1 whose repeat hadn't ended.", "products_less_reactants": {"enthalpy_at_298_K_kJ_per_mol": {"ωB97M-V": 116.0, "PBE0-D3(BJ)": 129.8, "r²SCAN-D4": 119.6, "ωB97M(2)": 120.4, "CCSD(T)": 114.3}, "agreement": "The 5 values agree on its sign. They span 15 kJ/mol, or 13% of ωB97M-V's.", "its_parts_kJ_per_mol": {"ωB97M-V electronic energy": 122.2, "spin–orbit shift": -4.1, "PBE0-D3(BJ) zero-point energy": -6.4, "heating to 298 K": 4.3}, "PBE0-D3(BJ)_entropy_at_298_K_J_per_mol_K": 111, "ωB97M-V_Gibbs_energy_at_1_bar_kJ_per_mol": {"298 K": 83, "500 K": 61, "700 K": 39}, "D3(BJ)_dispersion's_part_of_PBE0's_value_kJ_per_mol": 7.3}, "barrier": {"path": "One step, in the reactant's spin, in which a hydrogen moves from the centre to the ligand, which leaves. No other mechanism was searched, and one may be faster. No saddle in the product's spin was searched, nor the crossing to it, so the real rate may be higher or lower by powers of ten.", "no_result": "The learned potential OrbMol-v2 found a saddle point, but neither PBE0-D3(BJ) nor ωB97M-V gave one from it that joins these reactants and products. That doesn't show that there is none."}, "species": [{"species": "SbH2(SiH3)", "name": "dihydrido(silyl)antimony", "formula": "H5SbSi", "spin": "singlet", "starts_relaxed": {"by the learned potential": 24, "by DFT, until clearly higher": 4}, "in_PBE0-D3(BJ)": {"bonds_to_the_centre": [{"ligand": "H", "count": 2, "distances_Å": {"Sb–H": 1.709}, "bond_order": 0.98, "relaxed_force_constant_N_per_m": 225, "ligand's_intrinsic_charge_e": -0.08}, {"ligand": "SiH3", "count": 1, "distances_Å": {"Sb–Si": 2.574}, "bond_order": 1.02, "relaxed_force_constant_N_per_m": 138, "ligand's_intrinsic_charge_e": 0.01}], "angles_degrees": {"H–Sb–H": [92], "H–Sb–Si": [91]}, "centre's_charge_e": {"intrinsic": 0.16, "Bader": 0.58}, "dipole_moment_D": 0.12, "highest_filled_level_eV": -7.24, "orbital_gap_eV": 6.58, "zero_point_energy_kJ_per_mol": 99.2, "entropy_at_298_K_J_per_mol_K": 306, "strongest_harmonic_infrared_bands_[cm⁻¹,km/mol]": [[863, 324], [940, 76], [1960, 248], [2208, 79], [2225, 170]], "atoms_Å": "Sb 0.000 0.000 0.000; H -0.257 -1.655 0.339; H -1.610 0.188 -0.541; Si -0.673 0.650 2.398; H -0.887 2.120 2.449; H 0.444 0.303 3.315; H -1.907 -0.036 2.856"}}, {"species": "SbH", "name": "antimony monohydride", "formula": "HSb", "spin": "triplet", "⟨S²⟩_in_ωB97M-V": 2.005, "spins_tried": ["singlet", "triplet"], "starts_relaxed": {"by the learned potential": 18, "by DFT, until clearly higher": 2}, "in_PBE0-D3(BJ)": {"bonds_to_the_centre": [{"ligand": "H", "count": 1, "distances_Å": {"Sb–H": 1.716}, "bond_order": 0.99, "relaxed_force_constant_N_per_m": 221, "ligand's_intrinsic_charge_e": -0.08}], "centre's_charge_e": {"intrinsic": 0.08, "Bader": 0.33}, "centre's_intrinsic_spin_population": 2.05, "dipole_moment_D": 0.19, "highest_filled_level_eV": -6.46, "orbital_gap_eV": 3.59, "zero_point_energy_kJ_per_mol": 11.6, "entropy_at_298_K_J_per_mol_K": 212, "strongest_harmonic_infrared_bands_[cm⁻¹,km/mol]": [[1936, 176]], "atoms_Å": "Sb 0.000 0.000 0.000; H -1.532 -0.690 0.351"}}, {"species": "SiH4", "name": "silane", "formula": "H4Si", "smiles": "[SiH4]", "spin": "singlet"}], "run_times": ["search over shapes, conformers and spins, with the learned potential OrbMol-v2, 3 runs (2 to 7 atoms): 10 to 30 s each on 4 vCPUs (AMD EPYC).", "PBE0-D3(BJ) relaxations and vibrations, in the DFT code, 3 runs (2 to 7 atoms): 10 to 151 s each on 4 vCPUs (AMD EPYC).", "single points in four functionals, with PBE0's charges and bond orders, in the DFT code, 3 runs (2 to 7 atoms): 12 to 44 s each on 4 vCPUs (AMD EPYC).", "PBE0 single points without and with spin–orbit coupling, in the DFT code, 3 runs (2 to 7 atoms): 2 to 6 s each on 4 vCPUs (AMD EPYC).", "CCSD(T) in a triple-zeta basis, and MP2 in a quadruple-zeta one, in the DFT code (7 atoms): 13 s on 8 vCPUs (AMD EPYC).", "CCSD(T) in a triple-zeta basis, and MP2 in a quadruple-zeta one, in the DFT code, 2 runs (2 to 5 atoms): 5 to 8 s each on 4 vCPUs (AMD EPYC).", "search for the saddle point, with the learned potential OrbMol-v2 (7 atoms): 90 s on 4 vCPUs (AMD EPYC).", "PBE0-D3(BJ) saddle search and vibrations, in the DFT code (7 atoms): 230 s on 4 vCPUs (AMD EPYC).", "ωB97M-V saddle search, relaxations and vibrations, in the DFT code (7 atoms): 803 s on 4 vCPUs (AMD EPYC)."]}